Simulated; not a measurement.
{"formula": "TaV(PO4)3", "space_group": "R3c", "property": "refractive index and optical absorption", "method": {"name": "r²SCAN+U by independent particles, moved to HSE06's gap, without excitons, local fields, phonons or spin–orbit coupling", "program": "dft", "known_error": "We have no test on magnets, and in our tests on 54 other crystals with direct gaps over 1.2 eV, it missed the refractive index measured below the gap by 3% on average."}, "notes": ["The onsets share the error of HSE06's gap. In our tests on seven magnetic oxides of Ti or V, HSE06's gap was 0.9 to 2.2 eV wider than the measured one.", "The remaining notes are on the crystal's structure and ground state.", "r²SCAN+U can choose the wrong magnetic order, or give one to a crystal that really has none.", "A U can give moments to a compound with one d electron that really has none, as it does the metal SrVO₃, and VO₂, whose ions really pair."], "caution": "Some of these results are doubtful; see the notes after them.", "structure": {"cell": {"a": 8.6, "c": 21.62}, "sites": [["Ta", "6a", 0, 0, -0.0014], ["V", "6a", 0, 0, 0.2181], ["P", "18b", 0.0561, 0.3777, 0.2775], ["O", "18b", 0.0201, 0.1931, 0.5531], ["O", "18b", 0.0357, 0.1933, 0.27], ["O", "18b", 0.1565, 0.4661, 0.6166], ["O", "18b", 0.1657, 0.467, 0.335]], "relaxed_in": "r²SCAN+U (U = 1 eV on V)", "starting_structure": "a guess, made by putting other elements into another crystal's structure, and relaxing or resizing it with learned potentials"}, "values": {"refractive_index_at_long_wavelengths": 1.79, "electronic_permittivity": 3.2, "refractive_index_at_589_nm": 1.84, "refractive_index_at_589_nm_by_polarisation": {"across c": 1.84, "along c": 1.83}, "birefringence_at_long_wavelengths": 0.014, "birefringence_at_589_nm": 0.015, "abbe_number": null, "onset_of_direct_absorption_at_1_per_μm_eV": 2.88, "onset_above_band_gap_eV": 0.22, "onset_of_direct_absorption_at_10_per_μm_eV": 4.14, "direct_absorption_at_589_nm_per_μm": 0, "efficiency_of_an_ideal_solar_cell_0.5_μm_thick_by_direct_absorption_percent": 3.1}, "ground_state": {"method": "r²SCAN+U", "program": "dft", "energy_above_hull_meV_per_atom": 0, "magnetic_order": "ferromagnetic", "kind_of_order_is_decided_in_this_method": false}, "notes_on_the_results": {"notes": ["Every transition is moved up by 1.65 eV, which makes the least direct gap 2.66 eV, as in HSE06. That is also its band gap.", "The transition across r²SCAN+U's least direct gap, at Γ, is forbidden or nearly so: its Kane energy 2|p|²/m is under 0.01 eV. The first transition at that point whose mean Kane energy is 1 eV or more lies 2.42 eV higher.", "The polarisations' onsets lie close together: their spread, from where one reaches 1 per μm to where all do, is 0.01 eV.", "Up to 10 eV, the mean ε₂, smoothed, has peaks of 0.20 at 3.0 eV, 1.8 at 5.4 eV, 3.5 at 7.0 eV and 2.1 at 8.6 eV.", "The mean index rises by 0.0467 from 656 to 486 nm, for an Abbe number of 18.0, which doesn't count, since the crystal absorbs at or near those wavelengths.", "Sunlight (AM1.5G) offers 4.4 mA/cm² above the band gap of 2.66 eV, of which a film 500 nm thick on a mirror, with no reflection at its front, absorbs 1.4. With only the radiative loss of a perfect absorber with that gap, a film's efficiency would be 3.1%. That is as uncertain as the absorption near the edge.", "The shift exceeds the gap that it corrects, so the strength of the absorption near the edge is uncertain. Where that absorption is strong, the index is uncertain too, even at long wavelengths. In a magnet one shift for all transitions is crude, and those within an ion's own shell, which colour many such crystals, are missing.", "The remaining notes are on the crystal's structure and ground state.", "The magnetic order is undecided, since the lowest states are too close to rank with confidence.", "The gap depends on the order: in r²SCAN+U and on the same k-points, another state, with opposed spins and no net moment, has a gap that is 0.15 eV wider."]}, "run_times": {"this_property": ["HSE06 single point with band energies (34 atoms, 16 k-points, bands at 2 k-points, spin-polarised): 1.9 min on 16 vCPUs (AMD EPYC).", "r²SCAN+U single point with independent-particle optics, 2 runs (34 atoms, 108 k-points, spin-polarised): 75 s (1 k-point for the optics, 64 empty bands) and 25 min (120 empty bands) on 16 vCPUs (AMD EPYC).", "Together these used 7.6 vCPU-hours."]}}